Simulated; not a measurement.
{"material": "amorphous Nb₃₅Ta₇Te₅₈ oxide", "nominal_atomic_percent": {"Nb": 10.9, "O": 68.85, "Ta": 2.18, "Te": 18.07}, "how_its_cells_were_made": "The learned potential PET-MAD-S 1.6 cooled 6 melts of about 100 atoms (starting temperature 3000 to 3700 K) at 66 to 82 K/ps, with its pressure corrected to DFT's, to 45% of their starting temperature, and then to 300 K in a few ps. VASP, in r²SCAN+rVV10 without spin, then relaxed each glass's atoms and volume at 0 K. Springs kept the hot anions from pairing. So fast a quench leaves more disorder than a real glass has, and the composition may really crystallise or unmix.", "cell": "Number 3 of 6. One cell's values scatter about the glass's.", "atoms_in_the_cell": {"Nb": 11, "O": 71, "Ta": 3, "Te": 18}, "structure": {"method": "A learned potential's quench, last relaxed in r²SCAN+rVV10 by our DFT code.", "cubic_cell_side_angstrom": 11.659, "positions_angstrom": {"Nb": [[4.08, 1.65, 4.11], [3.64, 2.52, 8.59], [7.72, 8.7, 1.52], [0.81, 7.08, 5.22], [6.89, 6.0, 4.33], [10.95, 9.89, 6.96], [3.47, 5.38, 3.21], [10.19, 4.31, 4.02], [10.69, 0.94, 9.4], [2.23, 10.79, 8.4], [10.8, 3.48, 0.45]], "O": [[7.57, 0.52, 6.39], [3.64, 8.42, 0.15], [2.73, 5.28, 1.57], [10.61, 9.37, 8.69], [1.63, 8.79, 8.57], [3.34, 2.92, 0.78], [10.79, 0.76, 4.74], [3.18, 3.39, 7.07], [10.34, 0.14, 7.44], [9.44, 9.91, 5.76], [4.67, 1.5, 10.33], [8.81, 9.85, 0.64], [9.26, 2.66, 3.66], [6.36, 7.55, 3.09], [0.17, 3.4, 4.09], [9.97, 2.35, 8.36], [6.15, 8.75, 6.98], [3.11, 0.76, 8.03], [0.22, 2.35, 6.66], [8.91, 0.95, 1.19], [6.78, 6.22, 7.94], [0.55, 8.49, 3.67], [8.86, 8.88, 3.27], [9.93, 4.31, 5.97], [8.67, 6.97, 1.24], [4.17, 6.95, 7.72], [6.63, 9.99, 2.64], [11.2, 11.08, 2.54], [10.57, 4.97, 2.09], [9.45, 11.48, 10.27], [3.21, 10.51, 10.05], [1.01, 10.64, 6.8], [7.86, 7.27, 5.5], [1.95, 9.93, 1.76], [0.74, 9.17, 11.11], [7.51, 1.61, 10.47], [11.38, 8.18, 6.29], [8.41, 5.29, 3.59], [4.88, 0.64, 5.5], [2.23, 1.54, 4.9], [10.98, 2.11, 10.82], [8.81, 3.88, 0.44], [0.72, 0.1, 9.25], [5.07, 10.91, 0.31], [5.77, 2.34, 3.53], [3.81, 0.68, 2.59], [2.46, 7.97, 5.7], [9.51, 6.34, 7.89], [0.86, 4.18, 0.17], [0.57, 5.8, 6.77], [11.36, 7.12, 0.62], [5.02, 6.52, 5.42], [2.03, 5.72, 4.35], [5.62, 4.94, 2.91], [1.77, 6.9, 10.63], [3.68, 9.9, 7.36], [11.03, 2.26, 1.8], [10.31, 4.86, 10.37], [5.61, 2.06, 7.88], [4.82, 3.88, 9.47], [3.81, 7.22, 3.08], [11.04, 6.1, 4.35], [6.28, 8.56, 0.33], [5.73, 1.83, 0.85], [6.08, 4.19, 0.33], [6.66, 4.72, 5.65], [8.5, 11.61, 3.6], [3.51, 3.55, 4.01], [7.51, 4.04, 9.64], [2.28, 3.01, 9.85], [4.78, 9.25, 4.72]], "Ta": [[6.13, 2.91, 10.55], [4.18, 8.38, 6.42], [10.0, 0.95, 2.98]], "Te": [[3.92, 0.96, 0.45], [7.96, 10.03, 4.47], [0.37, 7.96, 9.63], [1.08, 10.3, 3.34], [5.23, 5.42, 7.04], [2.68, 4.3, 11.33], [10.72, 4.97, 7.63], [6.54, 3.35, 2.11], [7.74, 7.75, 7.32], [4.9, 8.85, 2.89], [10.02, 1.69, 6.36], [1.54, 3.2, 5.49], [1.74, 7.96, 0.63], [8.0, 0.01, 11.53], [4.75, 9.49, 10.75], [5.91, 0.35, 7.12], [8.51, 5.2, 10.74], [10.37, 6.92, 2.16]]}}, "density": {"method": "The volume that VASP's r²SCAN+rVV10 gave after the learned potential's quench.", "known_error": "It was 4% from the measured density (root mean square) in 45 oxide glasses and dense films.", "g_per_cm3": 5.24}, "thermal_conductivity": {"method": "Calculated by the harmonic theory of Allen and Feldman, in r²SCAN+rVV10 without spin, by our plane-wave PAW DFT code. That relaxed the cell's atoms again at its volume, to 0.003 eV/Å, and found its force constants by perturbation theory, at 500 eV and Γ. They were interpolated to 4×4×4 wavevectors, with the long-ranged forces of the Born charges. A mode's diffusivity sums its couplings to the others by the heat flux, and we gave that sum's delta function a Gaussian's standard deviation of 0.97 meV, which is four spacings of the lower half of the modes. The modes have Bose–Einstein statistics, and the structure is frozen at every temperature. Anharmonicity, the long free paths of sound waves, any electrons' heat and a film's interfaces are left out.", "known_error": "It usually reads low, and it failed its check on films. For about 55 bulk oxide glasses at room temperature, it gave a median 0.8 of the measured value, and 0.65 to 1.1 for eight in ten. About a quarter of those were measured as diffusivities, which we multiplied by our own heat capacities. For 19 oxide and nitride films the median was 0.8 too, but that range was 0.5 to 1.6, and it predicted the changes between one laboratory's films no better than assuming none. In–Zn and In–Ga–Zn oxides read 0.45 to 0.75, and no oxide of Hf or Zr could be checked. Other temperatures are nearly unchecked, and the cold values can be much lower still, as Si₃N₄'s was at 100 K.", "at_300_k_w_per_m_k": 0.582, "along_x_y_and_z_at_300_k_w_per_m_k": [0.61, 0.523, 0.613], "by_temperature_w_per_m_k": {"100 K": 0.315, "150 K": 0.417, "200 K": 0.49, "250 K": 0.543, "300 K": 0.582, "400 K": 0.633, "500 K": 0.662, "600 K": 0.68}}, "dielectric_response": {"method": "Perturbation theory in r²SCAN+rVV10 by our DFT code, on a shifted 2×2×2 mesh, with the ions' part from the harmonic modes at Γ. One soft mode can dominate that part in a cell.", "known_error": "These weren't themselves checked against measurements. In 356 oxide cells both constants were a median 2% above those of a method in VASP, whose static constant erred by about 25% against measured oxides. That one was 1.6 to 1.8 times too high for five of nine films with much La or Zr, and only 0.4 to 0.6 of the four highest measured constants, those of Nb₂O₅, SrTa₂O₆, LaLuO₃ and a bismuth borate.", "electronic_dielectric_constant": 4.57, "static_dielectric_constant": 29.5, "mean_born_charges_e": {"Nb": 6.55, "O": -2.42, "Ta": 6.61, "Te": 4.45}}, "run_times": ["r²SCAN+rVV10 relaxation, perturbation theory with a field and Allen–Feldman sums in our DFT code (103 atoms): 750 s on 16 vCPUs (AMD EPYC)."]}